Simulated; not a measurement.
{"formula": "La5MgRe3O16", "space_group": "P-1", "property": "refractive index and optical absorption", "method": {"name": "r²SCAN by independent particles, moved to HSE06's gap, without excitons, local fields, phonons or spin–orbit coupling", "program": "dft", "known_error": "We have no test on magnets, and in our tests on 54 other crystals with direct gaps over 1.2 eV, it missed the refractive index measured below the gap by 3% on average."}, "notes": ["Spin–orbit coupling, which is left out, may change the gap and this spectrum.", "The onsets share the error of HSE06's gap. In our one test on a magnet of a 4d or 5d metal HSE06's gap was about 2 eV wider than the measured one, and in 44 magnetic insulators of 3d metals it missed by 0.7 eV on average.", "The remaining notes are on the crystal's structure and ground state.", "The magnetic orders were compared without spin–orbit coupling, which is strong on Re, and can change which is lowest.", "r²SCAN can choose the wrong magnetic order, or give one to a crystal that really has none."], "caution": "Some of these results are doubtful; see the notes after them.", "values": {"refractive_index_at_long_wavelengths": 2.38, "electronic_permittivity": 5.65, "refractive_index_at_589_nm": 2.6, "refractive_index_at_589_nm_by_polarisation": {"at 52° from b": 2.01, "at 30° from c": 2.83, "at 39° from a": 2.89}, "birefringence_at_long_wavelengths": 0.26, "birefringence_at_589_nm": 0.887, "abbe_number": null, "onset_of_direct_absorption_at_1_per_μm_eV": 1.57, "onset_above_band_gap_eV": 0.05, "onset_of_direct_absorption_at_10_per_μm_eV": 2.14, "direct_absorption_at_589_nm_per_μm": 7.7, "efficiency_of_an_ideal_solar_cell_0.5_μm_thick_by_direct_absorption_percent": 26.3}, "structure": {"cell": {"a": 5.637, "b": 5.638, "c": 10.17, "alpha": 93.47, "beta": 93.28, "gamma": 90.87}, "sites": [["La", "1a", 0, 0, 0], ["La", "2i", 0.0325, 0.5066, 0.7036], ["La", "2i", 0.4857, 0.9738, 0.3036], ["Mg", "1h", 0.5, 0.5, 0.5], ["Re", "1b", 0, 0, 0.5], ["Re", "2i", 0.4447, 0.4439, 0.105], ["O", "2i", 0.0726, 0.0742, 0.6847], ["O", "2i", 0.1917, 0.28, 0.4639], ["O", "2i", 0.2249, 0.2207, 0.1749], ["O", "2i", 0.2289, 0.6956, 0.1341], ["O", "2i", 0.2961, 0.8002, 0.499], ["O", "2i", 0.2975, 0.7647, 0.8655], ["O", "2i", 0.3099, 0.3051, 0.935], ["O", "2i", 0.4581, 0.4577, 0.6987]], "relaxed_in": "r²SCAN", "starting_structure": "a measured one from the Crystallography Open Database"}, "ground_state": {"method": "r²SCAN", "program": "dft", "energy_above_hull_meV_per_atom": 9, "magnetic_order": "antiferromagnetic"}, "notes_on_the_results": {"notes": ["Every transition is moved up by 1.04 eV, which makes the least direct gap 1.54 eV, as in HSE06. That is also its band gap, to within 0.02 eV.", "The transition across r²SCAN's least direct gap is forbidden or nearly so: its Kane energy 2|p|²/m is under 0.01 eV. No transition at that point up to 3.0 eV higher has a mean Kane energy of 1 eV.", "Some polarisation reaches 1 per μm at 1.56 eV, and at 1.88 eV all of them do, a spread of 0.33 eV. The first polarisation lies at 36° from c and the last at 41° from a, 87° apart. In between, the strongest absorption falls back to 0.40 per μm, at 1.76 eV.", "Up to 9 eV, the mean ε₂, smoothed, has peaks of 1.5 at 2.1 eV, 3.0 at 3.0 eV, 0.27 at 3.7 eV and 6.9 at 5.3 eV.", "Light of 589 nm lies above the direct gap, so the index there is the real part of a complex one, which we haven't tested and which can change fast with the wavelength. The mean index doesn't rise from 656 nm to 486, where it is 2.67 and 2.63, so it has no Abbe number.", "Sunlight (AM1.5G) offers 28.3 mA/cm² above the band gap of 1.52 eV, of which a film 500 nm thick on a mirror, with no reflection at its front, absorbs 23.4. With only the radiative loss of a perfect absorber with that gap, a film's efficiency would be 26.3%. That is as uncertain as the absorption near the edge.", "The shift exceeds the gap that it corrects, so the strength of the absorption near the edge is uncertain. Where that absorption is strong, the index is uncertain too, even at long wavelengths. In a magnet one shift for all transitions is crude, and those within an ion's own shell, which colour many such crystals, are missing. If p, d or f levels of Re form a band edge, spin–orbit coupling mixes them, which can brighten a weak or forbidden transition, though not one that parity forbids, and can shrink the spread between polarisations. r²SCAN misplaces the f levels of La, so the transitions from or to them are unreliable.", "HSE06 can hold up moments and open a false gap in a compound of a 4d or 5d metal that is really a metal, as many ruthenates and molybdates are.", "The remaining notes are on the crystal's structure and ground state.", "Without a U, the gap in r²SCAN of a compound with moments on an open d shell can be several times too narrow."]}, "run_times": {"this_property": ["HSE06 single point with band energies (50 atoms, 12 k-points, bands at 4 k-points, spin-polarised): 4.0 min on 32 vCPUs (AMD EPYC).", "r²SCAN single point with independent-particle optics, 2 runs (50 atoms, 64 k-points, spin-polarised): 7.2 min (1 k-point for the optics, 207 empty bands) and 2.6 h (291 empty bands) on 16 vCPUs (AMD EPYC).", "Together these used 46 vCPU-hours."]}}